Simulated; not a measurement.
{"formula": "HgS", "space_group": "P3_221", "property": "quasiparticle band gap", "method": {"name": "G₀W₀ from r²SCAN, without phonons or spin–orbit coupling, but for the values that name the coupling", "program": "dft", "known_error": "In our tests on 16 semiconductors with heavy atoms, none an oxide, G₀W₀ from r²SCAN missed the measured band gap by 0.2 eV on average without spin–orbit coupling, and by 0.13 with it."}, "notes": ["For the gap with spin–orbit coupling, each band edge is moved as the coupling moves it in r²SCAN.", "The DFT code gives the quasiparticle levels, and our own scripts extrapolate them in plane waves and k-points and interpolate them onto a denser mesh of k-points.", "Coordinates of k are in the reciprocal axes of the conventional cell."], "caution": "Some of these results are doubtful; see the notes after them.", "values": {"band_gap_eV": 2.36, "gap_type": "indirect, but nearly direct", "valence_top_at": "near k = (0.09, 0, 0.37)", "conduction_bottom_at": "Γ", "least_direct_gap_eV": 2.4, "least_direct_gap_at": "Γ", "numerical_error_eV": 0.06, "quasiparticle_weight_at_valence_top": 0.76, "quasiparticle_weight_at_conduction_bottom": 0.79, "gap_between_the_same_states_in_r²SCAN_eV": 1.66, "gap_between_the_same_states_with_bare_exchange_eV": 7.5, "band_gap_with_spin_orbit_eV": 2.34, "least_direct_gap_with_spin_orbit_eV": 2.4}, "measured": ["The measured band gap is about 2.27 eV, an optical gap, at an unstated temperature, taken here to be of the form with space group P3_221 (quoted by Cardona et al., arXiv:0908.2634, 2009).", "A measured gap includes the effects of vibrations and of spin–orbit coupling, which usually narrow it, and an optical one is lower again by the exciton's binding. Where the gap is indirect, a value that isn't said to be direct or indirect may be the lowest direct gap.", "Measured: band gap 2.07 eV (red).", "Measured: band gap 2.1 eV (red HgS).", "Measured: band gap 2.1 eV (cinnabar (alpha), direct).", "Measured: band gap 2.03 eV (α (cinnabar), 298 K, direct).", "Measured: band gap 2.0 eV (hexagonal, 300 K).", "Measured: band gap 2.0 eV."], "structure": {"cell": {"a": 4.161, "c": 9.533}, "sites": [["Hg", "3a", 0.277, 0, "2/3"], ["S", "3b", 0.5075, 0, "1/6"]], "relaxed_in": "r²SCAN+rVV10", "starting_structure": "a measured one from the Crystallography Open Database"}, "ground_state": {"method": "r²SCAN+rVV10", "program": "dft", "energy_above_hull_meV_per_atom": 0, "band_gap_eV": 1.64, "band_gap_with_spin_orbit_eV": 1.62, "magnetic_order": "none"}, "notes_on_the_results": {"notes": ["G₀W₀ starts from r²SCAN without rVV10, whose gap on this structure is 1.66 eV.", "At their nearest, the two edges' k-points lie 0.29 Å⁻¹ apart.", "Other k-points, in another valley or along a flat band, lie so near an edge in energy that whether the gap is direct is too close to tell.", "On 50 k-points, with the screening and the empty bands cut off at 100 eV, G₀W₀'s gap is an unconverged 2.36 eV. Extrapolating the mesh, from 32 and 50 points, changes that by −0.01 eV. Extrapolating the basis, by runs with harder PAW files and cutoffs of up to 260 eV on a coarser mesh, and by a remainder that is fitted to higher cutoffs in small cells, changes it by +0.02 eV. The numerical error is about ±0.06 eV, mostly from the basis."]}, "run_times": {"this_property": ["G₀W₀@r²SCAN quasiparticle energies with their ground state, 6 runs (6 atoms): from 11 s (4 k-points, 364 bands, 100 eV screening cutoff) to 3.5 min (50 k-points, 364 bands, 100 eV screening cutoff) on 4 vCPUs (Intel Xeon), summing to 9.5 min.", "r²SCAN+rVV10 single point with band energies, 2 runs (6 atoms, 72 k-points): 6 s (bands at 4 k-points) and 7 s (bands at 3 k-points) on 4 vCPUs (Intel Xeon).", "r²SCAN single point, 2 runs (6 atoms): 4 s (72 k-points) and 8 s (300 k-points) on 4 vCPUs (Intel Xeon).", "r²SCAN single point with band energies, 4 runs (6 atoms, 72 k-points): from 4 s (bands at 3 k-points) to 16 s (bands at 69 k-points) on 4 vCPUs (Intel Xeon), summing to 36 s.", "r²SCAN+SOC single point with band energies (6 atoms, 72 k-points, with a search for the band edges): 31 s on 16 vCPUs (AMD EPYC).", "Together these used 50 vCPU-minutes."]}}